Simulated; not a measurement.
{"material": "amorphous SiO₂/largely crystalline HfO₂ with an oxide layer of 75% Na and 25% Li", "family": "dipole layers between amorphous silica and largely crystalline hafnia", "design": {"dopant": "Li", "codopant": "Na", "share": 75}, "added_cations_1e14_per_cm2": {"Li": 1.81, "Na": 5.44}, "method": "Learned potentials made this structure. NEP89 quenched the two films, and PET-MAD relaxed them, and then, with every mass set to 25 u, melted the middle of the stack at 5000 K, held it at 3200 K for 4.5 ps, cooled it to 1400 K in 9 ps and then to 100 K, and relaxed it. r²SCAN at 500 eV (PAW, Γ point, dipole correction) then relaxed it for up to 12 steps, towards 0.12 eV/Å. Atoms tagged 0 stayed where the potentials put them, and those tagged 2 moved as one body. The undoped stacks' and crystalline oxides' values were calculated beforehand in the DFT code, with the same PAW files. A threshold shift is the vacuum step of a blank, which is the same stack with a layer of HfO₂, less this stack's.", "check_against_measurements": "This method missed its check: for six elements, differences between mean shifts were 0.32 V off, where 0.25 was allowed and predicting no change gives 0.44. That supports a large change's direction, and not its size. The other quantities are unchecked. No measured shift was compared for Li. No measured shift was compared for Na.", "limits": "There is no silicon channel, gate metal or fixed charge, and the layer was put at the interface by hand. The potentials have no explicit long-range electrostatics. PET-MAD's energies favour large dipoles more than r²SCAN's do, so it probably exaggerates differences between layers. The slab's free faces can set its gap. The melt's height is fixed by an assumed volume for each oxide, which the added thickness mostly repeats.", "note": "This is one small glass. Its step scatters from glass to glass by 0.6 to 1.2 V, depending on the layer, so only the mean of many is a prediction. A state's shares are as the DFT code divides it among the atoms, and another division would give other shares.", "zero_of_the_shifts": "The blank only adds HfO₂ to HfO₂, which should shift nothing, yet its vacuum step lies 0.26 ± 0.05 V from that of the stack with no layer, for an unknown cause. So the zero of these shifts is unsure by about that much, and those from the blank were mostly more negative than the measured ones.", "threshold_shift_of_all_cells_V": {"mean": -1.454, "standard_error": 0.088, "cells": 125, "mean_from_the_stack_with_no_layer": -1.189}, "r2SCAN": {"vacuum_step_hafnia_less_silica_eV": 1.031, "slab_gap_eV": 2.87, "highest_filled_state_shares": {"O": 0.96, "Si": 0.0, "Hf": 0.04, "Na": 0.0, "Li": 0.0}, "lowest_empty_state_shares": {"O": 0.67, "Si": 0.3, "Hf": 0.0, "Na": 0.02, "Li": 0.01}, "threshold_shift_V": -2.006, "largest_force_left_eV_per_angstrom": 0.076, "dopants": {"Li": {"effective_coordination_number": 2.58, "oxygen_bond_angstrom": 1.886, "share_of_its_oxygens_on_Si": 0.67, "share_of_its_oxygens_on_Hf": 0.5}, "Na": {"effective_coordination_number": 3.85, "oxygen_bond_angstrom": 2.31, "share_of_its_oxygens_on_Si": 0.47, "share_of_its_oxygens_on_Hf": 0.58}}, "Si_O_Si_bridges": 44, "oxygens_on_one_Si": 8, "O_O_bonds": 0}, "structure_from_the_learned_potentials": {"cell_angstrom": [10.5, 10.5, 28.0], "elements": "O O O O O O Si O Si Si Si O O O O O Si Si Si O O O O O O Si Si Si O O O Si O O O O Si O O O O Si O O O O Si Si O O Si Si O O Si O O O O O Si Si Si Si O O O Si O O O Si O O Hf O O Hf O Hf O O O Hf O Hf O O O O Hf O Hf Hf Hf Hf O O O O O O Hf O O O Hf O Hf O O O O Hf O O Hf Hf O O O Hf O O Hf O Hf O O O Hf Hf O O O Hf Hf O O O O Hf O O O Na Na O Na Na Na Li Li O Na O", "tags": "101110011011010001010010011000100001011110010000100011110011111001010101211122122221221112212111211211222111121122221212211221122111221221112221111111111111", "positions_angstrom": [[5.968, 2.25, 14.295], [5.072, 6.774, 6.462], [5.105, 6.684, 10.11], [7.575, 4.512, 11.396], [2.808, 9.129, 11.924], [7.881, 7.636, 6.125], [1.552, 8.604, 6.467], [6.095, 8.837, 10.71], [4.467, 5.238, 9.636], [4.148, 9.952, 6.3], [7.062, 10.004, 11.339], [3.44, 4.788, 10.782], [2.979, 3.093, 6.369], [3.91, 1.324, 13.015], [3.766, 5.393, 8.192], [9.77, 1.144, 8.557], [4.413, 2.364, 6.601], [7.464, 8.682, 14.015], [8.202, 1.289, 8.96], [5.742, 4.255, 9.483], [1.189, 4.68, 7.951], [5.832, 3.13, 6.293], [7.966, 9.24, 12.466], [2.469, 7.542, 7.332], [9.342, 5.638, 5.404], [0.622, 6.706, 11.714], [5.439, 1.822, 12.847], [9.357, 4.074, 5.85], [6.7, 7.83, 8.316], [0.802, 9.751, 7.331], [0.899, 6.586, 10.043], [0.252, 5.694, 8.812], [4.373, 0.968, 5.752], [9.897, 6.681, 7.812], [2.63, 5.498, 5.869], [7.898, 6.872, 10.396], [3.447, 0.871, 8.754], [6.247, 0.658, 12.03], [0.935, 9.96, 9.986], [5.544, 3.0, 11.727], [9.773, 5.766, 11.996], [7.42, 2.819, 6.573], [1.883, 1.278, 8.571], [2.447, 3.48, 12.902], [0.444, 3.66, 5.762], [4.423, 2.023, 8.189], [1.805, 4.212, 6.494], [0.62, 0.262, 8.57], [0.277, 8.078, 12.374], [3.784, 10.035, 7.892], [9.432, 7.019, 6.271], [6.34, 7.835, 6.739], [6.664, 7.26, 13.97], [9.555, 4.877, 9.59], [6.5, 7.495, 9.866], [1.812, 5.948, 12.497], [8.34, 2.939, 5.164], [7.462, 1.465, 7.506], [4.2, 5.527, 13.264], [3.538, 0.437, 10.285], [2.355, 1.854, 13.113], [8.709, 5.484, 10.836], [3.024, 4.897, 12.363], [3.541, 6.37, 6.917], [8.438, 3.956, 7.248], [7.943, 10.471, 9.995], [2.795, 9.296, 5.595], [6.605, 3.488, 10.623], [5.598, 9.187, 6.175], [7.616, 2.453, 9.902], [0.24, 7.899, 5.728], [2.199, 10.315, 11.094], [7.822, 3.109, 20.817], [1.668, 4.875, 18.912], [3.251, 4.79, 17.575], [1.614, 8.272, 18.93], [7.822, 10.11, 20.818], [3.984, 1.356, 21.315], [2.271, 6.537, 17.144], [1.318, 6.605, 22.41], [7.866, 1.358, 22.775], [10.35, 6.607, 21.016], [10.35, 3.106, 21.018], [6.467, 0.745, 15.773], [2.613, 4.855, 22.786], [1.319, 3.105, 22.41], [2.393, 10.1, 17.429], [3.853, 8.128, 15.544], [9.627, 1.328, 19.248], [7.866, 4.857, 22.773], [6.573, 3.104, 22.404], [4.751, 5.425, 16.138], [9.236, 4.856, 21.302], [0.517, 3.202, 18.823], [3.267, 1.484, 17.566], [0.744, 10.123, 18.889], [0.172, 1.355, 22.83], [7.179, 7.27, 17.623], [10.011, 6.837, 16.978], [5.426, 1.354, 22.836], [2.105, 3.179, 17.103], [6.347, 9.764, 14.455], [1.319, 10.104, 22.41], [0.172, 4.856, 22.832], [2.572, 6.609, 20.828], [7.482, 10.094, 17.16], [5.82, 3.064, 18.854], [4.606, 3.171, 17.266], [6.18, 6.504, 19.092], [10.348, 10.105, 21.019], [6.989, 2.082, 17.595], [1.598, 1.446, 18.91], [5.097, 10.105, 21.023], [6.573, 6.604, 22.404], [2.613, 1.358, 22.787], [5.426, 8.354, 22.835], [8.711, 8.481, 17.22], [9.236, 1.356, 21.303], [9.716, 4.918, 19.248], [2.571, 3.11, 20.827], [7.823, 6.609, 20.817], [0.496, 6.562, 18.69], [4.45, 4.952, 19.198], [2.614, 8.358, 22.784], [3.985, 8.355, 21.313], [4.586, 7.894, 18.878], [4.887, 6.708, 14.719], [5.426, 4.855, 22.835], [7.865, 8.357, 22.772], [8.736, 8.588, 15.008], [3.205, 8.276, 17.521], [8.852, 1.301, 17.326], [0.172, 8.354, 22.832], [5.097, 3.105, 21.023], [1.67, 1.41, 14.463], [6.573, 10.104, 22.405], [9.236, 8.355, 21.302], [8.456, 1.335, 15.376], [4.545, 0.648, 16.264], [10.148, 10.13, 17.194], [5.097, 6.604, 21.021], [3.984, 4.855, 21.314], [2.571, 10.111, 20.828], [9.889, 3.053, 17.198], [6.877, 4.74, 18.686], [10.156, 0.113, 14.43], [9.618, 8.875, 10.749], [9.547, 8.354, 19.148], [8.544, 4.991, 17.281], [0.088, 7.312, 14.621], [0.63, 3.099, 15.38], [4.189, 8.385, 11.09], [5.262, 3.6, 15.564], [1.572, 1.106, 11.881], [3.464, 10.06, 14.483], [4.381, 1.511, 19.214]]}, "structure_after_r2SCAN": {"cell_angstrom": [10.5, 10.5, 28.0], "elements": "O O O O O O Si O Si Si Si O O O O O Si Si Si O O O O O O Si Si Si O O O Si O O O O Si O O O O Si O O O O Si Si O O Si Si O O Si O O O O O Si Si Si Si O O O Si O O O Si O O Hf O O Hf O Hf O O O Hf O Hf O O O O Hf O Hf Hf Hf Hf O O O O O O Hf O O O Hf O Hf O O O O Hf O O Hf Hf O O O Hf O O Hf O Hf O O O Hf Hf O O O Hf Hf O O O O Hf O O O Na Na O Na Na Na Li Li O Na O", "tags": "101110011011010001010010011000100001011110010000100011110011111001010101211122122221221112212111211211222111121122221212211221122111221221112221111111111111", "positions_angstrom": [[6.232, 2.203, 14.118], [5.072, 6.774, 6.462], [5.1, 6.66, 10.103], [7.59, 4.498, 11.404], [2.854, 9.141, 11.925], [7.881, 7.636, 6.125], [1.552, 8.604, 6.467], [6.118, 8.803, 10.713], [4.49, 5.208, 9.618], [4.148, 9.952, 6.3], [7.16, 9.953, 11.254], [3.435, 4.69, 10.703], [2.979, 3.093, 6.369], [4.071, 1.241, 12.926], [3.766, 5.393, 8.192], [9.77, 1.144, 8.557], [4.413, 2.364, 6.601], [7.771, 8.532, 13.769], [8.202, 1.289, 8.96], [5.801, 4.274, 9.428], [1.189, 4.68, 7.951], [5.832, 3.13, 6.293], [8.189, 9.186, 12.235], [2.469, 7.542, 7.332], [9.342, 5.638, 5.404], [0.674, 6.653, 11.687], [5.579, 1.776, 12.744], [9.357, 4.074, 5.85], [6.7, 7.83, 8.316], [0.802, 9.751, 7.331], [0.937, 6.566, 10.011], [0.252, 5.694, 8.812], [4.373, 0.968, 5.752], [9.897, 6.681, 7.812], [2.63, 5.498, 5.869], [7.898, 6.831, 10.341], [3.447, 0.871, 8.754], [6.394, 0.645, 11.911], [0.972, 9.963, 9.975], [5.549, 2.957, 11.617], [9.783, 5.791, 11.961], [7.42, 2.819, 6.573], [1.883, 1.278, 8.571], [2.641, 3.429, 12.947], [0.444, 3.66, 5.762], [4.423, 2.023, 8.189], [1.805, 4.212, 6.494], [0.62, 0.262, 8.57], [0.429, 8.058, 12.3], [3.784, 10.035, 7.892], [9.432, 7.019, 6.271], [6.34, 7.835, 6.739], [7.007, 7.101, 13.602], [9.562, 4.868, 9.579], [6.496, 7.466, 9.864], [1.801, 5.791, 12.457], [8.34, 2.939, 5.164], [7.462, 1.465, 7.506], [4.305, 5.612, 13.026], [3.582, 0.42, 10.264], [2.539, 1.787, 13.081], [8.713, 5.474, 10.829], [3.1, 4.846, 12.305], [3.541, 6.37, 6.917], [8.438, 3.956, 7.248], [7.941, 10.424, 9.863], [2.795, 9.296, 5.595], [6.64, 3.495, 10.585], [5.598, 9.187, 6.175], [7.679, 2.473, 9.889], [0.24, 7.899, 5.728], [2.247, 10.312, 11.081], [8.242, 3.015, 20.448], [2.048, 4.785, 18.601], [3.593, 4.709, 17.25], [1.973, 8.184, 18.608], [8.242, 10.016, 20.449], [4.404, 1.261, 20.945], [2.608, 6.449, 16.804], [1.738, 6.51, 22.04], [8.286, 1.263, 22.405], [10.77, 6.512, 20.646], [10.77, 3.012, 20.648], [6.776, 0.587, 15.528], [3.033, 4.761, 22.416], [1.739, 3.01, 22.041], [2.724, 10.008, 17.082], [4.17, 8.046, 15.258], [10.005, 1.225, 18.863], [8.286, 4.762, 22.403], [6.993, 3.01, 22.035], [5.144, 5.371, 15.84], [9.656, 4.761, 20.933], [0.877, 3.113, 18.454], [3.6, 1.407, 17.237], [1.091, 10.043, 18.517], [0.592, 1.26, 22.461], [7.514, 7.172, 17.25], [10.365, 6.739, 16.65], [5.846, 1.26, 22.466], [2.43, 3.119, 16.774], [6.62, 9.56, 14.238], [1.739, 10.01, 22.041], [0.592, 4.762, 22.462], [2.992, 6.514, 20.459], [7.813, 9.988, 16.894], [6.175, 2.97, 18.505], [4.933, 3.09, 16.934], [6.564, 6.382, 18.738], [10.768, 10.01, 20.65], [7.32, 1.983, 17.222], [1.967, 1.36, 18.58], [5.517, 10.01, 20.653], [6.993, 6.509, 22.034], [3.033, 1.264, 22.418], [5.846, 8.259, 22.466], [9.055, 8.379, 16.916], [9.656, 1.261, 20.933], [10.089, 4.827, 18.871], [2.991, 3.015, 20.458], [8.243, 6.514, 20.448], [0.867, 6.464, 18.358], [4.842, 4.864, 18.837], [3.034, 8.263, 22.415], [4.405, 8.26, 20.944], [4.965, 7.803, 18.528], [5.227, 6.666, 14.454], [5.846, 4.76, 22.466], [8.285, 8.262, 22.403], [9.059, 8.45, 14.724], [3.542, 8.189, 17.239], [9.198, 1.218, 16.959], [0.592, 8.259, 22.463], [5.517, 3.01, 20.653], [1.899, 1.278, 14.422], [6.993, 10.009, 22.035], [9.656, 8.26, 20.933], [8.735, 1.181, 15.019], [4.851, 0.525, 15.954], [10.49, 10.033, 16.807], [5.517, 6.51, 20.652], [4.404, 4.76, 20.945], [2.991, 10.016, 20.459], [10.212, 2.969, 16.84], [7.255, 4.631, 18.29], [10.459, -0.063, 14.25], [9.723, 8.777, 10.642], [9.918, 8.266, 18.792], [8.919, 4.906, 16.914], [0.565, 7.259, 14.548], [0.927, 3.152, 15.064], [4.254, 8.32, 11.228], [5.781, 3.58, 15.377], [1.674, 1.142, 11.838], [3.57, 9.981, 14.396], [4.768, 1.404, 18.844]]}, "run_times": ["melt and quench of 2 cells with the learned potential PET-MAD, 64 runs (156 atoms): 2,071 to 7,393 s each on 4 vCPUs (AMD EPYC, Intel Xeon).", "r²SCAN relaxation, 126 runs (156 atoms): 105 to 1,042 s each on 16 vCPUs (AMD EPYC, Intel Xeon).", "HSE06 single point, 4 runs (156 atoms): 309 to 415 s each on 16 vCPUs (AMD EPYC)."]}